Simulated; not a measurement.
{"series": "on α-cristobalite SiO₂(101) with 4.9 single silanols per nm²: first M(C₅H₅)₂ binds at O–H and loses Cp as CpH; and in this step H₂O replaces the grafted group's Cp with OH, releasing CpH", "what_changes": "the central atom M", "about": "These values are gathered from the members' own records, and the series may have further members that aren't given here. A pair of members is compared in the methods that have both. The methods disagree on it if two put it in opposite orders, each by more than any stated margin, and it's otherwise too close to tell if one is within that margin. Signs are counted likewise. A percentage is null where the mean size is within the margin. Agreement between methods doesn't show that they're right.", "quantities": [{"quantity": "the barrier from the lowest earlier minimum on the surface to the saddle, in eV", "methods_and_checks": [{"for": ["Co", "Cr", "Fe", "Mn", "Ni", "Ru", "V"], "about": "Plane-wave PAW DFT on slabs in the DFT code, with no zero-point terms. A learned potential proposed the structures, r²SCAN+rVV10 converged them, and any other method is a single point on those. This sort of step missed our check against measurements. Against 4 measured apparent activation energies, of silanes with silica's OH and of water with Al–CH₃, with zero-point terms added, r²SCAN+rVV10 was off by 0.27 eV on average (31% of their mean size), and too low in 2. On the same structures the error was 0.26 eV (30%) in HSE06-D3(BJ), 0.28 eV (33%) in rev-vdW-DF2, 0.48 eV (56%) in RPBE. Of 5 differences over 0.3 eV between those cases, r²SCAN+rVV10 had the right sign in 3, and was off by 0.45 eV (55%) on average. One reference was measured in supercritical CO₂, and one is our slope through two measured rates. No barrier of a metal precursor, or on a nitride, was checked. As a rough test of energies, one molecule's ligand exchanges in r²SCAN+rVV10 released this share of a whole cycle's measured heat, which includes the film's condensation: 72% for Al₂O₃. RPBE has no dispersion term, so can put a state that dispersion binds, as it does a large adsorbed molecule, far too high. The methods' agreement is therefore also counted without it."}, {"for": ["Mg"], "about": "Plane-wave PAW DFT on slabs in the DFT code, with no zero-point terms. A learned potential proposed the structures, r²SCAN+rVV10 converged them, and any other method is a single point on those. This sort of step missed our check against measurements. Against 4 measured apparent activation energies, of silanes with silica's OH and of water with Al–CH₃, with zero-point terms added, r²SCAN+rVV10 was off by 0.27 eV on average (31% of their mean size), and too low in 2. On the same structures the error was 0.26 eV (30%) in HSE06-D3(BJ), 0.28 eV (33%) in rev-vdW-DF2, 0.48 eV (56%) in RPBE. Of 5 differences over 0.3 eV between those cases, r²SCAN+rVV10 had the right sign in 3, and was off by 0.45 eV (55%) on average. One reference was measured in supercritical CO₂, and one is our slope through two measured rates. No barrier of a metal precursor, or on a nitride, was checked. As a rough test of energies, one molecule's ligand exchanges in r²SCAN+rVV10 released this share of a whole cycle's measured heat, which includes the film's condensation: 72% for Al₂O₃. RPBE has no dispersion term, so can put a state that dispersion binds, as it does a large adsorbed molecule, far too high. The methods' agreement is therefore also counted without it. A value “on a cluster” is a hybrid's on the slab, corrected to the named method on a cluster that is cut from it, and so isn't independent of that hybrid's."}], "members": [{"member": "Co", "note": "Its own record lists a doubt. Its path was built on a form of the surface that lies above the prepared one, by 0.20 eV in r²SCAN+rVV10.", "r²SCAN+rVV10": 1.16, "HSE06-D3(BJ)": 0.86, "rev-vdW-DF2": 1.69, "RPBE": 1.34, "ωB97M-V": 1.11}, {"member": "Cr", "note": "Its own record lists a doubt.", "r²SCAN+rVV10": 0.98, "HSE06-D3(BJ)": 1.09, "rev-vdW-DF2": 1.01, "RPBE": 1.29, "ωB97M-V": 1.26}, {"member": "Fe", "note": "Its own record lists a doubt. Its barrier is out of a deeper well, in which a bond has already changed.", "r²SCAN+rVV10": 0.79, "HSE06-D3(BJ)": 0.76, "rev-vdW-DF2": 0.73, "RPBE": 0.82, "ωB97M-V": 0.84}, {"member": "Mg", "note": "Its own record lists a doubt.", "r²SCAN+rVV10": 0.69, "CCSD(T) on a cluster": 0.87, "HSE06-D3(BJ)": 0.73, "rev-vdW-DF2": 0.55, "RPBE": 0.46, "ωB97M-V": 0.87}, {"member": "Mn", "note": "Its own record lists a doubt.", "r²SCAN+rVV10": 0.62, "HSE06-D3(BJ)": 0.76, "rev-vdW-DF2": 0.58, "RPBE": 0.52, "ωB97M-V": 0.86}, {"member": "Ni", "note": "Its own record lists a doubt.", "r²SCAN+rVV10": 1.22, "HSE06-D3(BJ)": 1.31, "rev-vdW-DF2": 1.49, "RPBE": 1.49, "ωB97M-V": 1.45}, {"member": "Ru", "note": "Its value was withheld."}, {"member": "V", "note": "Its value was withheld."}], "agreement": {"margin": 0.03, "all methods but RPBE and CCSD(T) on a cluster": {"on_each_member's_sign": {"agree": 6, "disagree": 0}, "on_each_pair's_order": {"agree": 10, "disagree": 2, "too_close_to_tell": 3}}, "all methods": {"on_each_member's_sign": {"agree": 6, "disagree": 0}, "on_each_pair's_order": {"agree": 10, "disagree": 3, "too_close_to_tell": 2}}, "HSE06-D3(BJ) against r²SCAN+rVV10": {"on_each_member's_sign": {"agree": 6, "disagree": 0}, "on_each_pair's_order": {"agree": 11, "disagree": 1, "too_close_to_tell": 3}, "mean_difference": 0.00833, "mean_absolute_difference_as_percent_of_the_mean_size": 13.0, "mean_absolute_difference_in_changes_between_members_as_percent_of_their_mean_size": 58.0}, "rev-vdW-DF2 against r²SCAN+rVV10": {"on_each_member's_sign": {"agree": 6, "disagree": 0}, "on_each_pair's_order": {"agree": 13, "disagree": 1, "too_close_to_tell": 1}, "mean_difference": 0.0983, "mean_absolute_difference_as_percent_of_the_mean_size": 19.6, "mean_absolute_difference_in_changes_between_members_as_percent_of_their_mean_size": 95.9}, "ωB97M-V against r²SCAN+rVV10": {"on_each_member's_sign": {"agree": 6, "disagree": 0}, "on_each_pair's_order": {"agree": 11, "disagree": 1, "too_close_to_tell": 3}, "mean_difference": 0.155, "mean_absolute_difference_as_percent_of_the_mean_size": 18.9, "mean_absolute_difference_in_changes_between_members_as_percent_of_their_mean_size": 49.3}, "RPBE against r²SCAN+rVV10": {"on_each_member's_sign": {"agree": 6, "disagree": 0}, "on_each_pair's_order": {"agree": 14, "disagree": 1}, "mean_difference": 0.0767, "mean_absolute_difference_as_percent_of_the_mean_size": 20.5, "mean_absolute_difference_in_changes_between_members_as_percent_of_their_mean_size": 86.1}}}, {"quantity": "the largest rise on the whole way from the reactants to the products, any desorption included, in eV", "methods_and_checks": [{"for": ["Co", "Cr", "Fe", "Mn", "Ni", "Ru", "V"], "about": "Plane-wave PAW DFT on slabs in the DFT code, with no zero-point terms. A learned potential proposed the structures, r²SCAN+rVV10 converged them, and any other method is a single point on those. This sort of step missed our check against measurements. Against 4 measured apparent activation energies, of silanes with silica's OH and of water with Al–CH₃, with zero-point terms added, r²SCAN+rVV10 was off by 0.27 eV on average (31% of their mean size), and too low in 2. On the same structures the error was 0.26 eV (30%) in HSE06-D3(BJ), 0.28 eV (33%) in rev-vdW-DF2, 0.48 eV (56%) in RPBE. Of 5 differences over 0.3 eV between those cases, r²SCAN+rVV10 had the right sign in 3, and was off by 0.45 eV (55%) on average. One reference was measured in supercritical CO₂, and one is our slope through two measured rates. No barrier of a metal precursor, or on a nitride, was checked. As a rough test of energies, one molecule's ligand exchanges in r²SCAN+rVV10 released this share of a whole cycle's measured heat, which includes the film's condensation: 72% for Al₂O₃. RPBE has no dispersion term, so can put a state that dispersion binds, as it does a large adsorbed molecule, far too high. The methods' agreement is therefore also counted without it."}, {"for": ["Mg"], "about": "Plane-wave PAW DFT on slabs in the DFT code, with no zero-point terms. A learned potential proposed the structures, r²SCAN+rVV10 converged them, and any other method is a single point on those. This sort of step missed our check against measurements. Against 4 measured apparent activation energies, of silanes with silica's OH and of water with Al–CH₃, with zero-point terms added, r²SCAN+rVV10 was off by 0.27 eV on average (31% of their mean size), and too low in 2. On the same structures the error was 0.26 eV (30%) in HSE06-D3(BJ), 0.28 eV (33%) in rev-vdW-DF2, 0.48 eV (56%) in RPBE. Of 5 differences over 0.3 eV between those cases, r²SCAN+rVV10 had the right sign in 3, and was off by 0.45 eV (55%) on average. One reference was measured in supercritical CO₂, and one is our slope through two measured rates. No barrier of a metal precursor, or on a nitride, was checked. As a rough test of energies, one molecule's ligand exchanges in r²SCAN+rVV10 released this share of a whole cycle's measured heat, which includes the film's condensation: 72% for Al₂O₃. RPBE has no dispersion term, so can put a state that dispersion binds, as it does a large adsorbed molecule, far too high. The methods' agreement is therefore also counted without it. A value “on a cluster” is a hybrid's on the slab, corrected to the named method on a cluster that is cut from it, and so isn't independent of that hybrid's."}], "members": [{"member": "Co", "note": "Its own record lists a doubt. Its path was built on a form of the surface that lies above the prepared one, by 0.20 eV in r²SCAN+rVV10.", "r²SCAN+rVV10": 1.82, "HSE06-D3(BJ)": 1.39, "rev-vdW-DF2": 2.12, "RPBE": 1.34, "ωB97M-V": 1.49}, {"member": "Cr", "note": "Its own record lists a doubt.", "r²SCAN+rVV10": 1.61, "HSE06-D3(BJ)": 1.53, "rev-vdW-DF2": 1.48, "RPBE": 1.29, "ωB97M-V": 1.54}, {"member": "Fe", "note": "Its own record lists a doubt. Its barrier is out of a deeper well, in which a bond has already changed.", "r²SCAN+rVV10": 1.79, "HSE06-D3(BJ)": 1.51, "rev-vdW-DF2": 1.59, "RPBE": 0.93, "ωB97M-V": 1.42}, {"member": "Mg", "note": "Its own record lists a doubt.", "r²SCAN+rVV10": 0.98, "CCSD(T) on a cluster": 0.87, "HSE06-D3(BJ)": 0.93, "rev-vdW-DF2": 0.72, "RPBE": 0.46, "ωB97M-V": 0.92}, {"member": "Mn", "note": "Its own record lists a doubt.", "r²SCAN+rVV10": 0.92, "HSE06-D3(BJ)": 0.97, "rev-vdW-DF2": 0.75, "RPBE": 0.52, "ωB97M-V": 0.95}, {"member": "Ni", "note": "Its own record lists a doubt.", "r²SCAN+rVV10": 1.55, "HSE06-D3(BJ)": 1.42, "rev-vdW-DF2": 1.59, "RPBE": 1.49, "ωB97M-V": 1.45}, {"member": "Ru", "note": "Its own record lists a doubt.", "r²SCAN+rVV10": 3.3, "HSE06-D3(BJ)": 3.29, "rev-vdW-DF2": 3.49, "RPBE": 2.82, "ωB97M-V": 3.31}, {"member": "V", "note": "Its own record lists a doubt.", "r²SCAN+rVV10": 1.93, "HSE06-D3(BJ)": 1.81, "rev-vdW-DF2": 1.67}], "agreement": {"margin": 0.03, "all methods but RPBE and CCSD(T) on a cluster": {"on_each_member's_sign": {"agree": 8, "disagree": 0}, "on_each_pair's_order": {"agree": 20, "disagree": 6, "too_close_to_tell": 2}}, "all methods": {"on_each_member's_sign": {"agree": 8, "disagree": 0}, "on_each_pair's_order": {"agree": 20, "disagree": 8}}, "HSE06-D3(BJ) against r²SCAN+rVV10": {"on_each_member's_sign": {"agree": 8, "disagree": 0}, "on_each_pair's_order": {"agree": 23, "disagree": 2, "too_close_to_tell": 3}, "mean_difference": -0.131, "mean_absolute_difference_as_percent_of_the_mean_size": 8.3, "mean_absolute_difference_in_changes_between_members_as_percent_of_their_mean_size": 22.3}, "rev-vdW-DF2 against r²SCAN+rVV10": {"on_each_member's_sign": {"agree": 8, "disagree": 0}, "on_each_pair's_order": {"agree": 23, "disagree": 2, "too_close_to_tell": 3}, "mean_difference": -0.0612, "mean_absolute_difference_as_percent_of_the_mean_size": 11.2, "mean_absolute_difference_in_changes_between_members_as_percent_of_their_mean_size": 30.9}, "ωB97M-V against r²SCAN+rVV10": {"on_each_member's_sign": {"agree": 7, "disagree": 0}, "on_each_pair's_order": {"agree": 16, "disagree": 2, "too_close_to_tell": 3}, "mean_difference": -0.127, "mean_absolute_difference_as_percent_of_the_mean_size": 8.1, "mean_absolute_difference_in_changes_between_members_as_percent_of_their_mean_size": 21.2}, "RPBE against r²SCAN+rVV10": {"on_each_member's_sign": {"agree": 7, "disagree": 0}, "on_each_pair's_order": {"agree": 15, "disagree": 5, "too_close_to_tell": 1}, "mean_difference": -0.446, "mean_absolute_difference_as_percent_of_the_mean_size": 26.1, "mean_absolute_difference_in_changes_between_members_as_percent_of_their_mean_size": 31.8}}}, {"quantity": "the saddle's energy from the gas, in eV", "methods_and_checks": [{"for": ["Co", "Cr", "Fe", "Mn", "Ni", "Ru", "V"], "about": "Plane-wave PAW DFT on slabs in the DFT code, with no zero-point terms. A learned potential proposed the structures, r²SCAN+rVV10 converged them, and any other method is a single point on those. This sort of step missed our check against measurements. Against 4 measured apparent activation energies, of silanes with silica's OH and of water with Al–CH₃, with zero-point terms added, r²SCAN+rVV10 was off by 0.27 eV on average (31% of their mean size), and too low in 2. On the same structures the error was 0.26 eV (30%) in HSE06-D3(BJ), 0.28 eV (33%) in rev-vdW-DF2, 0.48 eV (56%) in RPBE. Of 5 differences over 0.3 eV between those cases, r²SCAN+rVV10 had the right sign in 3, and was off by 0.45 eV (55%) on average. One reference was measured in supercritical CO₂, and one is our slope through two measured rates. No barrier of a metal precursor, or on a nitride, was checked. As a rough test of energies, one molecule's ligand exchanges in r²SCAN+rVV10 released this share of a whole cycle's measured heat, which includes the film's condensation: 72% for Al₂O₃. RPBE has no dispersion term, so can put a state that dispersion binds, as it does a large adsorbed molecule, far too high. The methods' agreement is therefore also counted without it."}, {"for": ["Mg"], "about": "Plane-wave PAW DFT on slabs in the DFT code, with no zero-point terms. A learned potential proposed the structures, r²SCAN+rVV10 converged them, and any other method is a single point on those. This sort of step missed our check against measurements. Against 4 measured apparent activation energies, of silanes with silica's OH and of water with Al–CH₃, with zero-point terms added, r²SCAN+rVV10 was off by 0.27 eV on average (31% of their mean size), and too low in 2. On the same structures the error was 0.26 eV (30%) in HSE06-D3(BJ), 0.28 eV (33%) in rev-vdW-DF2, 0.48 eV (56%) in RPBE. Of 5 differences over 0.3 eV between those cases, r²SCAN+rVV10 had the right sign in 3, and was off by 0.45 eV (55%) on average. One reference was measured in supercritical CO₂, and one is our slope through two measured rates. No barrier of a metal precursor, or on a nitride, was checked. As a rough test of energies, one molecule's ligand exchanges in r²SCAN+rVV10 released this share of a whole cycle's measured heat, which includes the film's condensation: 72% for Al₂O₃. RPBE has no dispersion term, so can put a state that dispersion binds, as it does a large adsorbed molecule, far too high. The methods' agreement is therefore also counted without it. A value “on a cluster” is a hybrid's on the slab, corrected to the named method on a cluster that is cut from it, and so isn't independent of that hybrid's."}], "members": [{"member": "Co", "note": "Its own record lists a doubt. Its path was built on a form of the surface that lies above the prepared one, by 0.20 eV in r²SCAN+rVV10.", "r²SCAN+rVV10": 0.28, "HSE06-D3(BJ)": 0.36, "rev-vdW-DF2": 0.39, "RPBE": 0.73, "ωB97M-V": 0.54}, {"member": "Cr", "note": "Its own record lists a doubt.", "r²SCAN+rVV10": 0.1, "HSE06-D3(BJ)": 0.26, "rev-vdW-DF2": 0.19, "RPBE": 0.79, "ωB97M-V": 0.45}, {"member": "Fe", "note": "Its own record lists a doubt. Its barrier is out of a deeper well, in which a bond has already changed.", "r²SCAN+rVV10": -0.24, "HSE06-D3(BJ)": -0.17, "rev-vdW-DF2": -0.13, "RPBE": 0.37, "ωB97M-V": -0.03}, {"member": "Mg", "note": "Its own record lists a doubt.", "r²SCAN+rVV10": -0.37, "CCSD(T) on a cluster": -0.11, "HSE06-D3(BJ)": -0.22, "rev-vdW-DF2": -0.38, "RPBE": -0.02, "ωB97M-V": -0.12}, {"member": "Mn", "note": "Its own record lists a doubt.", "r²SCAN+rVV10": -0.15, "HSE06-D3(BJ)": -0.01, "rev-vdW-DF2": -0.09, "RPBE": 0.23, "ωB97M-V": 0.11}, {"member": "Ni", "note": "Its own record lists a doubt.", "r²SCAN+rVV10": 0.38, "HSE06-D3(BJ)": 0.52, "rev-vdW-DF2": 0.86, "RPBE": 1.28, "ωB97M-V": 0.61}, {"member": "Ru", "note": "Its value was withheld."}, {"member": "V", "note": "Its value was withheld."}], "agreement": {"margin": 0.03, "all methods but RPBE and CCSD(T) on a cluster": {"on_each_member's_sign": {"agree": 4, "disagree": 1, "too_close_to_tell": 1}, "on_each_pair's_order": {"agree": 15, "disagree": 0}}, "all methods": {"on_each_member's_sign": {"agree": 3, "disagree": 2, "too_close_to_tell": 1}, "on_each_pair's_order": {"agree": 13, "disagree": 2}}, "HSE06-D3(BJ) against r²SCAN+rVV10": {"on_each_member's_sign": {"agree": 5, "disagree": 0, "too_close_to_tell": 1}, "on_each_pair's_order": {"agree": 15, "disagree": 0}, "mean_difference": 0.123, "mean_absolute_difference_as_percent_of_the_mean_size": 48.7, "mean_absolute_difference_in_changes_between_members_as_percent_of_their_mean_size": 11.9}, "rev-vdW-DF2 against r²SCAN+rVV10": {"on_each_member's_sign": {"agree": 6, "disagree": 0}, "on_each_pair's_order": {"agree": 15, "disagree": 0}, "mean_difference": 0.14, "mean_absolute_difference_as_percent_of_the_mean_size": 56.6, "mean_absolute_difference_in_changes_between_members_as_percent_of_their_mean_size": 47.1}, "ωB97M-V against r²SCAN+rVV10": {"on_each_member's_sign": {"agree": 4, "disagree": 1, "too_close_to_tell": 1}, "on_each_pair's_order": {"agree": 15, "disagree": 0}, "mean_difference": 0.26, "mean_absolute_difference_as_percent_of_the_mean_size": 102.6, "mean_absolute_difference_in_changes_between_members_as_percent_of_their_mean_size": 14.4}, "RPBE against r²SCAN+rVV10": {"on_each_member's_sign": {"agree": 3, "disagree": 2, "too_close_to_tell": 1}, "on_each_pair's_order": {"agree": 13, "disagree": 2}, "mean_difference": 0.563, "mean_absolute_difference_as_percent_of_the_mean_size": 222.4, "mean_absolute_difference_in_changes_between_members_as_percent_of_their_mean_size": 69.1}}}, {"quantity": "the adsorption energy, in eV", "methods_and_checks": [{"for": ["Co", "Cr", "Fe", "Mn", "Ni", "Ru", "V"], "about": "Plane-wave PAW DFT on slabs in the DFT code, with no zero-point terms. A learned potential proposed the structures, r²SCAN+rVV10 converged them, and any other method is a single point on those. This sort of step missed our check against measurements. Against 4 measured apparent activation energies, of silanes with silica's OH and of water with Al–CH₃, with zero-point terms added, r²SCAN+rVV10 was off by 0.27 eV on average (31% of their mean size), and too low in 2. On the same structures the error was 0.26 eV (30%) in HSE06-D3(BJ), 0.28 eV (33%) in rev-vdW-DF2, 0.48 eV (56%) in RPBE. Of 5 differences over 0.3 eV between those cases, r²SCAN+rVV10 had the right sign in 3, and was off by 0.45 eV (55%) on average. One reference was measured in supercritical CO₂, and one is our slope through two measured rates. No barrier of a metal precursor, or on a nitride, was checked. As a rough test of energies, one molecule's ligand exchanges in r²SCAN+rVV10 released this share of a whole cycle's measured heat, which includes the film's condensation: 72% for Al₂O₃. RPBE has no dispersion term, so can put a state that dispersion binds, as it does a large adsorbed molecule, far too high. The methods' agreement is therefore also counted without it."}, {"for": ["Mg"], "about": "Plane-wave PAW DFT on slabs in the DFT code, with no zero-point terms. A learned potential proposed the structures, r²SCAN+rVV10 converged them, and any other method is a single point on those. This sort of step missed our check against measurements. Against 4 measured apparent activation energies, of silanes with silica's OH and of water with Al–CH₃, with zero-point terms added, r²SCAN+rVV10 was off by 0.27 eV on average (31% of their mean size), and too low in 2. On the same structures the error was 0.26 eV (30%) in HSE06-D3(BJ), 0.28 eV (33%) in rev-vdW-DF2, 0.48 eV (56%) in RPBE. Of 5 differences over 0.3 eV between those cases, r²SCAN+rVV10 had the right sign in 3, and was off by 0.45 eV (55%) on average. One reference was measured in supercritical CO₂, and one is our slope through two measured rates. No barrier of a metal precursor, or on a nitride, was checked. As a rough test of energies, one molecule's ligand exchanges in r²SCAN+rVV10 released this share of a whole cycle's measured heat, which includes the film's condensation: 72% for Al₂O₃. RPBE has no dispersion term, so can put a state that dispersion binds, as it does a large adsorbed molecule, far too high. The methods' agreement is therefore also counted without it. A value “on a cluster” is a hybrid's on the slab, corrected to the named method on a cluster that is cut from it, and so isn't independent of that hybrid's."}], "members": [{"member": "Co", "note": "Its own record lists a doubt. Its path was built on a form of the surface that lies above the prepared one, by 0.20 eV in r²SCAN+rVV10.", "r²SCAN+rVV10": -0.89, "HSE06-D3(BJ)": -0.5, "rev-vdW-DF2": -1.3, "RPBE": -0.6, "ωB97M-V": -0.57}, {"member": "Cr", "note": "Its own record lists a doubt. In its adsorbed state a bond of the surface's own has already changed.", "r²SCAN+rVV10": -0.89, "HSE06-D3(BJ)": -0.83, "rev-vdW-DF2": -0.82, "RPBE": -0.5, "ωB97M-V": -0.81}, {"member": "Fe", "note": "Its own record lists a doubt. Its barrier is out of a deeper well, in which a bond has already changed.", "r²SCAN+rVV10": -0.85, "HSE06-D3(BJ)": -0.84, "rev-vdW-DF2": -0.76, "RPBE": -0.45, "ωB97M-V": -0.78}, {"member": "Mg", "note": "Its own record lists a doubt.", "r²SCAN+rVV10": -1.06, "CCSD(T) on a cluster": -0.98, "HSE06-D3(BJ)": -0.96, "rev-vdW-DF2": -0.93, "RPBE": -0.48, "ωB97M-V": -0.99}, {"member": "Mn", "note": "Its own record lists a doubt.", "r²SCAN+rVV10": -0.78, "HSE06-D3(BJ)": -0.77, "rev-vdW-DF2": -0.68, "RPBE": -0.28, "ωB97M-V": -0.75}, {"member": "Ni", "note": "Its own record lists a doubt.", "r²SCAN+rVV10": -0.84, "HSE06-D3(BJ)": -0.79, "rev-vdW-DF2": -0.63, "RPBE": -0.21, "ωB97M-V": -0.84}, {"member": "Ru", "note": "Its own record lists a doubt.", "r²SCAN+rVV10": -0.99, "HSE06-D3(BJ)": -0.95, "rev-vdW-DF2": -0.91, "RPBE": -0.5, "ωB97M-V": -0.94}, {"member": "V", "note": "Its own record lists a doubt.", "r²SCAN+rVV10": -0.97, "HSE06-D3(BJ)": -0.83, "rev-vdW-DF2": -0.78, "RPBE": -0.36}], "agreement": {"margin": 0.03, "all methods but RPBE and CCSD(T) on a cluster": {"on_each_member's_sign": {"agree": 8, "disagree": 0}, "on_each_pair's_order": {"agree": 12, "disagree": 10, "too_close_to_tell": 6}}, "all methods": {"on_each_member's_sign": {"agree": 8, "disagree": 0}, "on_each_pair's_order": {"agree": 9, "disagree": 11, "too_close_to_tell": 8}}, "HSE06-D3(BJ) against r²SCAN+rVV10": {"on_each_member's_sign": {"agree": 8, "disagree": 0}, "on_each_pair's_order": {"agree": 17, "disagree": 3, "too_close_to_tell": 8}, "mean_difference": 0.1, "mean_absolute_difference_as_percent_of_the_mean_size": 11.0, "mean_absolute_difference_in_changes_between_members_as_percent_of_their_mean_size": 114.0}, "rev-vdW-DF2 against r²SCAN+rVV10": {"on_each_member's_sign": {"agree": 8, "disagree": 0}, "on_each_pair's_order": {"agree": 18, "disagree": 5, "too_close_to_tell": 5}, "mean_difference": 0.0575, "mean_absolute_difference_as_percent_of_the_mean_size": 17.6, "mean_absolute_difference_in_changes_between_members_as_percent_of_their_mean_size": 166.1}, "ωB97M-V against r²SCAN+rVV10": {"on_each_member's_sign": {"agree": 7, "disagree": 0}, "on_each_pair's_order": {"agree": 13, "disagree": 3, "too_close_to_tell": 5}, "mean_difference": 0.0886, "mean_absolute_difference_as_percent_of_the_mean_size": 9.8, "mean_absolute_difference_in_changes_between_members_as_percent_of_their_mean_size": 91.5}, "RPBE against r²SCAN+rVV10": {"on_each_member's_sign": {"agree": 8, "disagree": 0}, "on_each_pair's_order": {"agree": 15, "disagree": 6, "too_close_to_tell": 7}, "mean_difference": 0.486, "mean_absolute_difference_as_percent_of_the_mean_size": 53.5, "mean_absolute_difference_in_changes_between_members_as_percent_of_their_mean_size": 131.3}}}, {"quantity": "the reaction energy, in eV", "methods_and_checks": [{"for": ["Co", "Cr", "Fe", "Mn", "Ni", "Ru", "V"], "about": "Plane-wave PAW DFT on slabs in the DFT code, with no zero-point terms. A learned potential proposed the structures, r²SCAN+rVV10 converged them, and any other method is a single point on those. This sort of step missed our check against measurements. Against 4 measured apparent activation energies, of silanes with silica's OH and of water with Al–CH₃, with zero-point terms added, r²SCAN+rVV10 was off by 0.27 eV on average (31% of their mean size), and too low in 2. On the same structures the error was 0.26 eV (30%) in HSE06-D3(BJ), 0.28 eV (33%) in rev-vdW-DF2, 0.48 eV (56%) in RPBE. Of 5 differences over 0.3 eV between those cases, r²SCAN+rVV10 had the right sign in 3, and was off by 0.45 eV (55%) on average. One reference was measured in supercritical CO₂, and one is our slope through two measured rates. No barrier of a metal precursor, or on a nitride, was checked. As a rough test of energies, one molecule's ligand exchanges in r²SCAN+rVV10 released this share of a whole cycle's measured heat, which includes the film's condensation: 72% for Al₂O₃. RPBE has no dispersion term, so can put a state that dispersion binds, as it does a large adsorbed molecule, far too high. The methods' agreement is therefore also counted without it."}, {"for": ["Mg"], "about": "Plane-wave PAW DFT on slabs in the DFT code, with no zero-point terms. A learned potential proposed the structures, r²SCAN+rVV10 converged them, and any other method is a single point on those. This sort of step missed our check against measurements. Against 4 measured apparent activation energies, of silanes with silica's OH and of water with Al–CH₃, with zero-point terms added, r²SCAN+rVV10 was off by 0.27 eV on average (31% of their mean size), and too low in 2. On the same structures the error was 0.26 eV (30%) in HSE06-D3(BJ), 0.28 eV (33%) in rev-vdW-DF2, 0.48 eV (56%) in RPBE. Of 5 differences over 0.3 eV between those cases, r²SCAN+rVV10 had the right sign in 3, and was off by 0.45 eV (55%) on average. One reference was measured in supercritical CO₂, and one is our slope through two measured rates. No barrier of a metal precursor, or on a nitride, was checked. As a rough test of energies, one molecule's ligand exchanges in r²SCAN+rVV10 released this share of a whole cycle's measured heat, which includes the film's condensation: 72% for Al₂O₃. RPBE has no dispersion term, so can put a state that dispersion binds, as it does a large adsorbed molecule, far too high. The methods' agreement is therefore also counted without it. A value “on a cluster” is a hybrid's on the slab, corrected to the named method on a cluster that is cut from it, and so isn't independent of that hybrid's."}], "members": [{"member": "Co", "note": "Its own record lists a doubt. Its path was built on a form of the surface that lies above the prepared one, by 0.20 eV in r²SCAN+rVV10.", "r²SCAN+rVV10": 0.59, "HSE06-D3(BJ)": 0.54, "rev-vdW-DF2": 0.61, "RPBE": 0.45, "ωB97M-V": 0.58}, {"member": "Cr", "note": "Its own record lists a doubt.", "r²SCAN+rVV10": 0.72, "HSE06-D3(BJ)": 0.7, "rev-vdW-DF2": 0.66, "RPBE": 0.43, "ωB97M-V": 0.73}, {"member": "Fe", "note": "Its own record lists a doubt. Its barrier is out of a deeper well, in which a bond has already changed.", "r²SCAN+rVV10": 0.21, "HSE06-D3(BJ)": 0.15, "rev-vdW-DF2": 0.19, "RPBE": -0.03, "ωB97M-V": 0.14}, {"member": "Mg", "note": "Its own record lists a doubt.", "r²SCAN+rVV10": -0.08, "CCSD(T) on a cluster": -0.11, "HSE06-D3(BJ)": -0.03, "rev-vdW-DF2": -0.21, "RPBE": -0.24, "ωB97M-V": -0.06}, {"member": "Mn", "note": "Its own record lists a doubt.", "r²SCAN+rVV10": 0.01, "HSE06-D3(BJ)": 0.08, "rev-vdW-DF2": -0.05, "RPBE": -0.2, "ωB97M-V": 0.09}, {"member": "Ni", "note": "Its own record lists a doubt.", "r²SCAN+rVV10": 0.71, "HSE06-D3(BJ)": 0.64, "rev-vdW-DF2": 0.95, "RPBE": 0.73, "ωB97M-V": 0.59}, {"member": "Ru", "note": "Its own record lists a doubt.", "r²SCAN+rVV10": 2.32, "HSE06-D3(BJ)": 2.34, "rev-vdW-DF2": 2.58, "RPBE": 2.32, "ωB97M-V": 2.38}, {"member": "V", "note": "Its own record lists a doubt.", "r²SCAN+rVV10": 0.87, "HSE06-D3(BJ)": 0.92, "rev-vdW-DF2": 0.87, "RPBE": 0.65}], "agreement": {"margin": 0.03, "all methods but RPBE and CCSD(T) on a cluster": {"on_each_member's_sign": {"agree": 6, "disagree": 1, "too_close_to_tell": 1}, "on_each_pair's_order": {"agree": 25, "disagree": 2, "too_close_to_tell": 1}}, "all methods": {"on_each_member's_sign": {"agree": 5, "disagree": 1, "too_close_to_tell": 2}, "on_each_pair's_order": {"agree": 24, "disagree": 2, "too_close_to_tell": 2}}, "HSE06-D3(BJ) against r²SCAN+rVV10": {"on_each_member's_sign": {"agree": 6, "disagree": 0, "too_close_to_tell": 2}, "on_each_pair's_order": {"agree": 27, "disagree": 0, "too_close_to_tell": 1}, "mean_difference": -0.00125, "mean_absolute_difference_as_percent_of_the_mean_size": 7.1, "mean_absolute_difference_in_changes_between_members_as_percent_of_their_mean_size": 8.2}, "rev-vdW-DF2 against r²SCAN+rVV10": {"on_each_member's_sign": {"agree": 7, "disagree": 0, "too_close_to_tell": 1}, "on_each_pair's_order": {"agree": 26, "disagree": 1, "too_close_to_tell": 1}, "mean_difference": 0.0313, "mean_absolute_difference_as_percent_of_the_mean_size": 14.3, "mean_absolute_difference_in_changes_between_members_as_percent_of_their_mean_size": 19.7}, "ωB97M-V against r²SCAN+rVV10": {"on_each_member's_sign": {"agree": 6, "disagree": 0, "too_close_to_tell": 1}, "on_each_pair's_order": {"agree": 19, "disagree": 0, "too_close_to_tell": 2}, "mean_difference": -0.00429, "mean_absolute_difference_as_percent_of_the_mean_size": 8.0, "mean_absolute_difference_in_changes_between_members_as_percent_of_their_mean_size": 9.8}, "RPBE against r²SCAN+rVV10": {"on_each_member's_sign": {"agree": 6, "disagree": 0, "too_close_to_tell": 2}, "on_each_pair's_order": {"agree": 25, "disagree": 1, "too_close_to_tell": 2}, "mean_difference": -0.155, "mean_absolute_difference_as_percent_of_the_mean_size": 23.2, "mean_absolute_difference_in_changes_between_members_as_percent_of_their_mean_size": 16.1}}}]}